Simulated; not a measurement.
{"formula": "La2GaSb", "space_group": "Cmcm", "property": "relaxed structure and formation energy", "method": {"name": "r²SCAN+rVV10", "program": "dft"}, "notes": ["A learned potential took the relaxation's first steps, and DFT finished it. No distortion of lower symmetry was looked for, except any that an order of spins or orbitals brings, so the crystal may be unstable against one.", "The values with spin–orbit coupling rest on a further run, with no atom moved. All the others leave it out.", "The hull is built from a list of measured and predicted phases of these elements, in the same method. Most of those were relaxed by a learned potential and then loosely by DFT, which in a few left the potential's cell as it was.", "The states at the Fermi level are averaged over about 0.1 eV.", "A label such as La1 counts that element's sites, in the structure's order.", "The formation energy is relative to double hcp La, α-Ga and rhombohedral Sb.", "Our list of phases has no other structure of this formula, so none was compared."], "values": {"formation_energy_eV_per_atom": -1.049, "energy_above_hull_meV_per_atom": 54, "cohesive_energy_eV_per_atom": 4.62, "band_gap_eV": 0.0, "states_at_fermi_level_per_eV_per_atom": 0.46, "unenhanced_sommerfeld_coefficient_mJ_per_K2_per_mol_of_atoms": 1.08, "density_g_per_cm3": 6.07, "volume_Å3_per_atom": 32.1, "magnetic_order": "none", "formation_energy_with_spin_orbit_eV_per_atom": -1.053, "band_gap_with_spin_orbit_eV": 0.0, "states_at_fermi_level_with_spin_orbit_per_eV_per_atom": 0.46, "dimensions_of_bonding": 3, "is_polar": false, "nearest_neighbours_Å": {"Ga–Ga": 2.77, "La–Sb": 3.19}, "neighbours": {"La1": "1 Sb at 3.19 Å, 6 Ga (2 at 3.27 and 4 at 3.28 Å) and 2 La at 3.69 Å", "La2": "5 Sb (4 at 3.22 and 1 at 3.24 Å) and 1 Ga at 3.70 Å", "Ga": "2 Ga at 2.77 Å (107° apart) and 7 La (2 at 3.27, 4 at 3.28 and 1 at 3.70 Å)", "Sb": "6 La (1 at 3.19, 4 at 3.22 and 1 at 3.24 Å) [octahedron]"}, "lowest_mixture_of_other_formulas": [{"formula": "LaGa", "space_group": "Cmcm", "share_of_atoms": 0.5, "formation_energy_eV_per_atom": -0.687, "structure_is_from": "the Materials Project"}, {"formula": "LaSb", "space_group": "Fm-3m", "share_of_atoms": 0.5, "formation_energy_eV_per_atom": -1.52, "structure_is_from": "the Materials Project"}], "energy_above_that_mixture_meV_per_atom": 54}, "structure": {"cell": {"a": 4.651, "b": 24.846, "c": 4.445}, "sites": [["La", "4c", 0, 0.0593, 0.25], ["La", "4c", 0, 0.3179, 0.25], ["Ga", "4c", 0, 0.4668, 0.25], ["Sb", "4c", 0, 0.1877, 0.25]], "relaxed_in": "r²SCAN+rVV10", "before_relaxation": {"source": "a calculated one from the Alexandria database", "space_group": "Cmcm", "cell": {"a": 4.655, "b": 24.979, "c": 4.47}, "sites": [["La", "4c", 0, 0.0598, 0.25], ["La", "4c", 0, 0.3174, 0.25], ["Ga", "4c", 0, 0.4666, 0.25], ["Sb", "4c", 0, 0.1878, 0.25]]}}, "notes_on_the_results": {"notes": ["No lower state came from starting with parallel spins."], "on_the_method": {"known_error": "On compounds with a large volume per atom in our tests, it missed measured formation enthalpies by 0.06 eV per atom and volumes by 1.7% on average. Its competing phases and elements may have used any of our builds. Put on one zero, their energies agreed within 0.13 meV per atom in nine of ten, but about one magnetic run in fifty ended in another state."}}, "run_times": {"relaxation_and_ground_state": ["The learned potential PET-MAD, first guess at the structure, which DFT may not use (8 atoms): 13 s on 4 vCPUs (AMD EPYC).", "r²SCAN+rVV10 single point, 5 runs (8 atoms): from 11 s (120 k-points, light settings) to 24 s (336 k-points) on 4 vCPUs (AMD EPYC), summing to 90 s.", "r²SCAN+rVV10 relaxation (8 atoms, 144 k-points, 5 steps): 13 s on 16 vCPUs (AMD EPYC).", "r²SCAN+rVV10 single point with band energies (8 atoms, 243 k-points, bands at 152 k-points): 16 s on 16 vCPUs (AMD EPYC).", "r²SCAN+rVV10 single point with density of states (8 atoms, 100 k-points, 800-point k-mesh for the density of states): 15 s on 16 vCPUs (AMD EPYC).", "r²SCAN+rVV10+SOC single point with density of states (8 atoms, 100 k-points, 800-point k-mesh for the density of states): 48 s on 16 vCPUs (Intel Xeon).", "Together these used 31 vCPU-minutes."]}}